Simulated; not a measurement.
{"formula": "K2BaSnSb2", "space_group": "Pmc2_1", "property": "relaxed structure and formation energy", "method": {"name": "r²SCAN+rVV10", "program": "dft"}, "notes": ["A learned potential took the relaxation's first steps, and DFT finished it. No distortion of lower symmetry was looked for, except any that an order of spins or orbitals brings, so the crystal may be unstable against one.", "The values with spin–orbit coupling rest on a further run, with no atom moved. All the others leave it out.", "The hull is built from a list of measured and predicted phases of these elements, in the same method. Most of those were relaxed by a learned potential and then loosely by DFT, which in a few left the potential's cell as it was.", "A label such as K1 counts that element's sites, in the structure's order.", "Our list of phases has no other structure of this formula, so none was compared.", "Its two gaps alone don't show whether spin–orbit coupling has inverted the bands.", "With spin–orbit coupling a gap in r²SCAN+rVV10 is usually too narrow, unless the bands are inverted, so it needn't be nearer the real one than the gap without."], "caution": "Some of these results are doubtful; see the notes after them.", "values": {"formation_energy_eV_per_atom": -0.73, "energy_above_hull_meV_per_atom": 24, "cohesive_energy_eV_per_atom": 2.92, "band_gap_eV": 0.33, "gap_is_direct": false, "least_direct_gap_eV": 0.39, "density_g_per_cm3": 4.27, "volume_Å3_per_atom": 37.49, "magnetic_order": "none", "formation_energy_with_spin_orbit_eV_per_atom": -0.731, "band_gap_with_spin_orbit_eV": 0.22, "least_direct_gap_with_spin_orbit_eV": 0.32, "dimensions_of_bonding": 3, "is_polar": true, "nearest_neighbours_Å": {"Sn–Sb": 2.89, "Ba–Sb": 3.4, "K–Sb": 3.46}, "neighbours": {"K1": "4 Sb (1 at 3.46, 2 at 3.60 and 1 at 3.95 Å), 2 Sn at 3.59 Å, 1 Ba at 3.60 Å and 4 K (2 at 4.01 and 2 at 4.11 Å)", "K2": "5 Sb (2 at 3.69, 1 at 3.74 and 2 at 3.84 Å), 1 Sn at 3.71 Å, 4 K (2 at 4.01 and 2 at 4.11 Å) and 2 Ba at 4.30 Å", "Ba": "5 Sb (1 at 3.40, 2 at 3.49 and 2 at 3.57 Å), 3 K (1 at 3.60 and 2 at 4.30 Å) and 4 Sn (2 at 4.04 and 2 at 4.11 Å)", "Sn": "3 Sb (1 at 2.89 and 2 at 3.02 Å), 3 K (2 at 3.59 and 1 at 3.71 Å) and 4 Ba (2 at 4.04 and 2 at 4.11 Å)", "Sb1": "2 Sn at 3.02 Å (101° apart), 1 Ba at 3.40 Å and 6 K at 3.46 to 3.95 Å", "Sb2": "1 Sn at 2.89 Å, 4 Ba (2 at 3.49 and 2 at 3.57 Å) and 3 K (2 at 3.60 and 1 at 3.74 Å)"}, "lowest_mixture_of_other_formulas": [{"formula": "K2Ba3Sb4", "space_group": "P2_1/c", "share_of_atoms": 0.45, "formation_energy_eV_per_atom": -1.041, "structure_is_by_analogy": true}, {"formula": "K2SnSb", "space_group": "Pbcm", "share_of_atoms": 0.4, "formation_energy_eV_per_atom": -0.516, "structure_is_by_analogy": true}, {"formula": "KSnSb", "space_group": "P6_3mc", "share_of_atoms": 0.1, "formation_energy_eV_per_atom": -0.43, "structure_is_from": "the Materials Project"}, {"formula": "BaSn2", "space_group": "P-3m1", "share_of_atoms": 0.05, "formation_energy_eV_per_atom": -0.726, "structure_is_from": "the Materials Project"}], "energy_above_that_mixture_meV_per_atom": 24}, "structure": {"cell": {"a": 4.649, "b": 9.752, "c": 9.923}, "sites": [["K", "2a", 0, 0.1981, 0], ["K", "2b", 0.5, 0.084, 0.3232], ["Ba", "2a", 0, 0.439, 0.431], ["Sn", "2b", 0.5, 0.286, 0.7375], ["Sb", "2a", 0, 0.1396, 0.6066], ["Sb", "2b", 0.5, 0.4288, 0.1584]], "relaxed_in": "r²SCAN+rVV10", "before_relaxation": {"source": "a calculated one, made by putting other elements into a structure from the Materials Project or the Crystallography Open Database and relaxing it with the learned potential PET-OMat", "space_group": "Pmc2_1", "cell": {"a": 4.791, "b": 9.994, "c": 9.908}, "sites": [["K", "2a", 0, 0.2002, 0], ["K", "2b", 0.5, 0.0816, 0.3216], ["Ba", "2a", 0, 0.4326, 0.4281], ["Sn", "2b", 0.5, 0.2825, 0.7328], ["Sb", "2a", 0, 0.1383, 0.6027], ["Sb", "2b", 0.5, 0.4341, 0.1516]]}}, "notes_on_the_results": {"notes": ["With a gap as narrow as this crystal's, r²SCAN+rVV10 can put the wrong valley lowest, as it does in Ge.", "The formation energy is relative to bcc K, bcc Ba, grey Sn and rhombohedral Sb.", "No moments survive from a start with parallel spins.", "The band gap is indirect, from a point near k = (0.12, 0.5, 0) to a point near k = (0, 0.17, 0). At their nearest, the two edges' k-points lie 0.27 Å⁻¹ apart. The least direct gap lies at a point near k = (0, 0.17, 0). Here k is in the reciprocal axes of the conventional cell.", "In r²SCAN+rVV10, a gap as narrow as this crystal's is often half the real one, or less."], "on_the_method": {"known_error": "On compounds with a large volume per atom in our tests, it missed measured formation enthalpies by 0.06 eV per atom and volumes by 1.7% on average. Its competing phases and elements may have used any of our builds. Put on one zero, their energies agreed within 0.13 meV per atom in nine of ten, but about one magnetic run in fifty ended in another state."}}, "run_times": {"relaxation_and_ground_state": ["The learned potential PET-MAD, first guess at the structure, which DFT may not use (12 atoms): 16 s on 4 vCPUs (Intel Xeon).", "r²SCAN+rVV10 single point, 2 runs (12 atoms): 20 s (36 k-points) and 23 s (24 k-points, spin-polarised) on 4 vCPUs (Intel Xeon).", "r²SCAN+rVV10 relaxation, 2 runs (12 atoms): 8 s (90 k-points, 4 steps) and 31 s (54 k-points, 8 steps) on 16 vCPUs.", "r²SCAN+rVV10 single point with band energies, 3 runs (12 atoms, 60 k-points): from 9 s (bands at 15 k-points) to 20 s (bands at 62 k-points) on 16 vCPUs (Intel Xeon), summing to 44 s.", "r²SCAN+rVV10+SOC single point with band energies, 2 runs (12 atoms, 36 k-points): 28 s (bands at 13 k-points) and 32 s (with a search for the band edges over many further k-points) on 16 vCPUs (Intel Xeon).", "Together these used 42 vCPU-minutes."]}}